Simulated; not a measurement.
{"material": "ZrO2 with Ge on 6.25% of the cation sites, as a (111) film at -3% biaxial strain", "wanted": "its permittivity, stiffness and piezoelectric constants", "series": ["Fluorite oxides with 2 Ge on cation sites, in a cell of 32 formula units, as a (111) film at -3% strain: the host changes", "ZrO2 with 2 X on cation sites, in a cell of 32 formula units, as a (111) film at -3% strain: the element X changes", "ZrO2 with 2 Ge on cation sites, in a cell of 32 formula units, as a (111) film: the strain changes"], "method": "Plane-wave PAW DFT in our DFT code, at 0 K, in a neutral periodic cell of 32 formula units, Zr30Ge2O64, with a smooth cutoff centred at 570 eV (510 in HSE06). Structures were searched with the learned potential PET-MAD, and relaxed on the forces of r²SCAN+rVV10. The cations are in one fixed quasi-random arrangement. The search for the tetragonal phase leans against forms in which Hf and Zr lose their eighth bond, so such a form can lie lower. The film is a bulk cell with no surfaces, whose plane is held at this strain from the same composition's stress-free polar phase (positive is tensile). It can stretch and shear out of that plane. The other phases are clamped to that plane, each in the lowest of the orientations that fit it best. One that wasn't found may last in an orientation that fits less well. Values in r²SCAN, PBEsol and LDA are each relaxed again in that functional, on its own lattice. Gaps are between the last filled and the first empty level on four k-points that include Γ, after a search for lower electronic states, and HSE06's are on the r²SCAN+rVV10 structures. Optical permittivities and Born charges are by perturbation theory, on k-points that our DFT code refines. The ions' harmonic response, the stiffness and the Berry phases are by finite differences on the k-point (¼, ¼, ¼).", "definitions": "Permittivities are relative and at fixed strain, stiffnesses are at fixed field, and piezoelectric constants are the proper ones. All are those of one domain, with no part from moving walls, hopping defects or a change of phase. Axes 1, 2 and 3 are x, y and z, which lie along or near each cell's a, b and c. In the polar phase a is the long axis, and c points along the polarisation as counted from the fluorite structure. The tetragonal phase has a cell like the fluorite's, and its fourfold axis is that of its largest shift, which is usually a. d33f is along the normal of the film, with the plane across it clamped. A mean is a third of the trace. Stiffnesses are the slopes of the stress in the strained state, and C13 is that of σ3. The effective polar frequency is that at which one vibration with all the Born charges' strength would give the ions' part of the permittivity. The shifts are means along axis 3, for a field or a strain along it, and linearity is tested only there. Coordinations are Hoppe's effective ones.", "known_errors": ["Mean errors of r²SCAN+rVV10 against measurements at room temperature, with marks that were set beforehand: monoclinic and polar fluorites' static permittivity, 17% on 4 values (mark 25%); bulk yttria-stabilised zirconia's static permittivity, 21% on 4 values (mark 20%) and 44% on 1 change with doping, which misses; doped tetragonal and cubic films' static permittivity, 41% on 6 values (mark 25%), which misses; yttria-stabilised zirconia's optical permittivity, 9% on 1 value (mark 10%).", "For HfO2 and its alloys alone, the sizes were off by these amounts: static permittivity −31 to +145% (8 values).", "For ZrO2 and its alloys alone, the sizes were off by these amounts: static permittivity −11 to +27% (6 values); optical permittivity +9% (1 value).", "Laboratories differ by up to about half on these permittivities. Stiffnesses, piezoelectric constants, strained films and uncompensated vacancies weren't checked against measurements.", "Against denser k-meshes, in one or two doped cells, the semilocal permittivities, stiffnesses and e33 moved by 0.2% at most, and the shears' e by under 2%, but the one k-point splits tetragonal HfO2's two equal principal values by up to 6%.", "In 16 polar cells VASP, along our DFT code's patterns of shifts, differed on average by 2.9% in the ions' part of ε33, 3.7% in e33 and 0.6% in C33.", "In 3 doped hafnias, the standard deviation between two or three quasi-random arrangements was 0 to 2% in the monoclinic phase's mean static permittivity, 1 to 5% in the polar one's, 18 to 39% in the tetragonal one's and 7 to 43% in e33.", "In 5 doped zirconias, the standard deviation between two or three quasi-random arrangements was 0 to 1% in the monoclinic phase's mean static permittivity, 1 to 10% in the polar one's, 2 to 7% in the tetragonal one's and 3 to 32% in e33."], "doubts": ["Some of these results are doubtful; see the notes after them."], "phases": {"polar orthorhombic (Pca2₁)": {"not_found": "It relaxed to a structure nearer to the tetragonal phase. It ended 0.20 Å rms from the pure tetragonal phase, with 0 atoms over 0.7 Å from its sites, and 6% of the way to the monoclinic phase."}, "tetragonal (P4₂/nmc)": {"orientation": "It has its fourfold axis at about 55° to the film's normal.", "mean_static_permittivity": {"r²SCAN+rVV10": 28.7, "r²SCAN": 28.0, "PBEsol": 29.4, "LDA": 30.2}, "static_permittivity_normal_to_the_film": {"r²SCAN+rVV10": 30.5, "r²SCAN": 27.5, "PBEsol": 30.4, "LDA": 35.1}, "static_permittivity's_principal_values": {"r²SCAN+rVV10": [18.3, 31.4, 36.3], "r²SCAN": [18.0, 32.8, 33.1], "PBEsol": [19.3, 33.5, 35.6], "LDA": [19.6, 30.6, 40.5]}, "mean_optical_permittivity": {"r²SCAN+rVV10": 4.97, "r²SCAN": 4.93, "PBEsol": 5.42, "LDA": 5.43}, "gap_eV": {"r²SCAN+rVV10": 4.65, "r²SCAN": 4.68, "PBEsol": 4.12, "LDA": 4.1, "HSE06": 5.78}, "lattice_constants_A": {"r²SCAN+rVV10": [5.249, 5.055, 5.063], "r²SCAN": [5.288, 5.07, 5.078], "PBEsol": [5.239, 5.048, 5.057], "LDA": [5.16, 5.005, 5.015]}, "share_of_Hf_and_Zr_with_eight_bonds_of_those_that_vacancies_allow": {"r²SCAN+rVV10": 0.6, "r²SCAN": 0.6, "PBEsol": 0.6, "LDA": 0.8}, "what_explains_them_in_r²SCAN+rVV10": {"angles_deg": [86.5, 87.2, 87.0], "volume_per_cation_site_A3": 33.44, "density_g_per_cm3": 6.061, "by_element": {"Ge": {"coordination": 4.0, "bond_A": 1.783, "bader_charge_e": 2.51, "mean_born_charge_e": 3.97, "shift_against_O_pm_per_MV_per_cm": 0.76}, "Zr": {"coordination": 6.5, "bond_A": 2.134, "bader_charge_e": 2.69, "mean_born_charge_e": 5.36, "shift_against_O_pm_per_MV_per_cm": 1.17}, "O": {"coordination": 3.0, "bond_A": 2.097, "bader_charge_e": -1.34, "mean_born_charge_e": -2.64}}, "mean_stress_in_the_plane_GPa": -3.4, "anions'_mean_tetragonal_shift_along_a_b_c_A": [0.31, 0.0, 0.07], "effective_polar_frequency_per_cm": 278, "ions'_part_of_the_permittivity_33": {"linear": 28.0, "between fields of ±1 MV/cm": 28.1}}}, "monoclinic (P2₁/c)": {"not_found": "It relaxed to a structure nearer to the tetragonal phase. It ended 0.22 Å rms from the pure tetragonal phase, with 0 atoms over 0.7 Å from its sites, and 6% of the way to the monoclinic phase."}}, "changes": {"from": "ZrO2 with Ge on 6.25% of the cation sites, as a (111) film at 0% biaxial strain", "the tetragonal phase's static permittivity normal to the film, with its fourfold axis at about 55° to the film's normal": {"r²SCAN+rVV10": -9.8, "r²SCAN": -16.8, "PBEsol": -11.2, "LDA": 0.5, "methods_agree_on_the_sign": "no"}}, "r²SCAN+rVV10_structure_of_the_tetragonal_phase": {"cell_A": [[10.489, 0.322, 0.286], [0.216, 10.104, 0.286], [0.216, 0.322, 10.119]], "fractional_positions": {"Ge": "0.9957 0.9897 0.9944; 0.2533 0.5088 0.2570", "Zr": "0.0003 0.0024 0.4877; 0.9905 0.2329 0.2305; 0.9974 0.2392 0.7466; 0.9902 0.4850 0.9947; 0.9919 0.4946 0.4923; 0.9962 0.7470 0.2501; 0.0106 0.7487 0.7547; 0.2587 0.0135 0.2567; 0.2571 0.0039 0.7591; 0.2585 0.2656 0.0209; 0.2515 0.2593 0.5048; 0.2487 0.4961 0.7637; 0.2527 0.7515 0.0013; 0.2384 0.7497 0.4967; 0.4908 0.9944 0.9956; 0.4909 0.9827 0.4968; 0.5087 0.2450 0.2551; 0.4944 0.2453 0.7451; 0.5039 0.5051 0.9896; 0.4975 0.4901 0.4916; 0.4947 0.7411 0.2421; 0.4877 0.7376 0.7315; 0.7450 0.9933 0.2618; 0.7515 0.0084 0.7598; 0.7402 0.2534 0.9963; 0.7545 0.2531 0.5063; 0.7581 0.5040 0.2558; 0.7581 0.5157 0.7546; 0.7543 0.7574 0.0093; 0.7613 0.7608 0.5199", "O": "0.1519 0.1281 0.1301; 0.1030 0.1450 0.3807; 0.1532 0.1272 0.6343; 0.0835 0.0905 0.8778; 0.0971 0.3704 0.1213; 0.1655 0.4079 0.3736; 0.0958 0.3712 0.6171; 0.1460 0.3535 0.8707; 0.1652 0.6312 0.1604; 0.0845 0.6527 0.4089; 0.1520 0.6295 0.6480; 0.1067 0.6140 0.8988; 0.0837 0.8673 0.0910; 0.1423 0.8845 0.3526; 0.0970 0.8689 0.6034; 0.1645 0.8458 0.8425; 0.4041 0.1394 0.1288; 0.3513 0.1164 0.3852; 0.4046 0.1186 0.6314; 0.3395 0.1240 0.8854; 0.3412 0.4018 0.1464; 0.4107 0.3528 0.3957; 0.3446 0.3699 0.6381; 0.3983 0.3719 0.8901; 0.4130 0.6495 0.0980; 0.3405 0.6104 0.3560; 0.3952 0.6252 0.6045; 0.3534 0.6219 0.8636; 0.3377 0.8893 0.1180; 0.3932 0.8618 0.3750; 0.3459 0.8725 0.6214; 0.4062 0.8718 0.8720; 0.6577 0.1280 0.1360; 0.6011 0.1123 0.3834; 0.6527 0.1296 0.6344; 0.5919 0.1367 0.8878; 0.5912 0.3704 0.1154; 0.6570 0.3617 0.3636; 0.5963 0.3688 0.6170; 0.6479 0.3862 0.8680; 0.6569 0.6179 0.1155; 0.5934 0.6068 0.3574; 0.6464 0.6222 0.6151; 0.6056 0.6363 0.8649; 0.5921 0.8806 0.1359; 0.6434 0.8621 0.3864; 0.6026 0.8762 0.6363; 0.6556 0.8916 0.8940; 0.9078 0.0966 0.1050; 0.8506 0.1265 0.3612; 0.9043 0.1285 0.6133; 0.8383 0.1457 0.8557; 0.8449 0.3591 0.1226; 0.9095 0.3744 0.3660; 0.8444 0.3799 0.6199; 0.8977 0.3820 0.8662; 0.9113 0.6091 0.1334; 0.8428 0.6266 0.3794; 0.9030 0.6260 0.6299; 0.8558 0.6366 0.8764; 0.8360 0.8489 0.1533; 0.8955 0.8765 0.3878; 0.8538 0.8733 0.6469; 0.9085 0.8881 0.8954"}}, "notes_on_the_results": {"doubts": ["In r²SCAN+rVV10, r²SCAN and PBEsol the tetragonal cell has distorted with the cell's own period, and only 60% of the Hf and Zr that could have eight bonds keep them. That can halve its permittivity. The other methods are in a less distorted form."]}, "run_times": ["one phase's search with PET-MAD, and its r²SCAN+rVV10 relaxations in our DFT code, 3 runs (96 atoms): 198 to 278 s each on 4 vCPUs (AMD EPYC).", "one phase's search with PET-MAD, and its r²SCAN+rVV10 relaxations in our DFT code, 3 runs (96 atoms): 180 to 266 s each on 8 vCPUs (AMD EPYC).", "one phase's r²SCAN+rVV10 relaxations in our DFT code as a clamped film, with starts and steps from PET-MAD, 3 runs (96 atoms): 189 to 392 s each on 8 vCPUs (AMD EPYC).", "r²SCAN+rVV10 relaxations and responses to fields and strains, for 1 phase, in our DFT code (96 atoms): 555 s on 16 vCPUs (AMD EPYC).", "the phases relaxed again in r²SCAN, in our DFT code, with steps from PET-MAD (96 atoms): 155 s on 8 vCPUs (AMD EPYC).", "r²SCAN relaxations and responses to fields and strains, for 1 phase, in our DFT code (96 atoms): 446 s on 16 vCPUs (AMD EPYC).", "the phases relaxed again in PBEsol, in our DFT code, with steps from PET-MAD (96 atoms): 120 s on 8 vCPUs (AMD EPYC).", "PBEsol relaxations and responses to fields and strains, for 1 phase, in our DFT code (96 atoms): 229 s on 16 vCPUs (AMD EPYC).", "the phases relaxed again in LDA, in our DFT code, with steps from PET-MAD (96 atoms): 167 s on 8 vCPUs (AMD EPYC).", "LDA relaxations and responses to fields and strains, for 1 phase, in our DFT code (96 atoms): 235 s on 16 vCPUs (AMD EPYC).", "HSE06 single points in our DFT code, with a search for lower electronic states (96 atoms): 12 s on one H200."]}